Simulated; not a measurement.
{"pair": "Nb–Rh", "atomic_numbers": [41, 45], "series": ["Short-range repulsion between Nb and another atom", "Short-range repulsion between Rh and another atom"], "about": "The energy of two neutral atoms as they're pushed together, over that of the separate atoms in the same method. It sets how an ion scatters and slows in plasma etching, sputtering and implantation. Each value is that of the lowest electronic state found with the nuclei at rest. A real collision can be too fast to stay in that state, and can eject electrons, and in a solid the neighbours change the last few eV.", "method": "All-electron calculations in PySCF, spin-unrestricted, with scalar relativity (spin-free X2C), Gaussian nuclei, density fitting and no spin–orbit coupling. The basis is Dyall's uncontracted all-electron triple-zeta one, to which we added even-tempered diffuse functions, and d and f functions in its gaps. It has no counterpoise correction. Of the functionals, r²SCAN is the main one, and only ωB97M-V has a term for dispersion.", "search": "At each distance r²SCAN searched the spins and the numbers of filled σ, π, δ and φ orbitals, in the like double-zeta basis, with real orbitals and the symmetry C2v. It moved one electron at a time, tried the neighbouring distances' configurations and orbitals, and tried opposite spins on the two atoms. The other methods ranked up to twelve of its configurations within 2 eV of its lowest, in that basis. Its own lowest few and each of theirs were then run in the triple-zeta basis, where each method gives its lowest. They all start from r²SCAN's orbitals, so they can miss a state that it puts higher or lacks, as where Hartree–Fock would part the two spins further, or slide into another of the same symmetry. No solution's stability was tested, so one may be a saddle point, and too high. For each free atom, up to eight within 2 eV were run in every method. A d-block atom was also run from every high-spin filling of its s and d orbitals, and of their hybrids. Under about 100 eV, Hartree–Fock then made a like search of its own for the pair, and gives the lower of its two results. MP2 and CCSD(T) weren't run on that search's states.", "correlated_methods": "CCSD(T) is unrestricted MP2 in the triple-zeta basis, plus the difference between CCSD(T) and MP2 in the double-zeta one, without its highest empty orbitals. For the pair it's the lowest over the configurations that are lowest in r²SCAN, ωB97M-V or MP2. A run with an amplitude over 0.6 has broken down, and isn't counted, for the pair or for an atom. CCSD(T) also needs the same Hartree–Fock determinant in both bases. So under 100 eV it isn't given where a jump in the difference between their MP2 correlation energies suggests otherwise, as at about 0.2% of points. MP2 and CCSD(T) correlate the outer 30 of the 86 electrons, and are given only at distances where a gap still lies between those and the rest. In MP2 tests of four heavy pairs that freeze shallow shells, that raised the repulsion by up to 4% at 20 to 110 eV, and by up to 16% at a few eV.", "formulas": "ZBL, Kr–C and Molière aren't calculations of this pair. They're the general screened Coulomb formulas that simulators of sputtering and implantation use, with the last two on Firsov's screening length, as in SDTrimSP's manual (Mutzke et al., report IPP 2019-02).", "numerical_checks": "A sample of 89 pairs was searched again, about twice as widely. Atoms with open d shells are the hardest to search, and there is one such atom in 39 of those pairs, and two in 14. Of the sample's 1845 distances, the second search was over 0.05 eV lower at 5 (at worst by 0.08 eV, for Mg–La at 2.2 Å, or 4% of its energy of 2.11 eV), and the first at 4 (at worst by 0.12 eV, for Br–Zr at 2 Å, or 7.1% of its energy of -1.67 eV). At 24 test geometries of 12 pairs, a much finer grid, exact integrals on the same density, and dropping fewer nearly dependent functions each moved r²SCAN's repulsion by at most 0.004 eV, and at most 0.7%.", "lab_check": "This sort of pair hasn't been checked against measurements, which we have only for pairs of noble gases. Pairs of noble gases missed our check against 26 curves of 14 pairs, which were fitted to the scattering of fast beams between 1954 and 1974, and mostly come from one review (Leonas, Sov. Phys. Usp. 15, 266 (1973)). At the middles of those curves, from 0.4 to 78 eV, r²SCAN's closest approach is off by a mean 5.4% (the mark was 5%, the signed mean is +3.7% and the worst 13%), CCSD(T)'s by 5.4% and the ZBL formula's by 9.7%. In its changes between pairs, of a mean 0.61 Å, r²SCAN is off by 21% (the mark was a third), with the right sign in 219 of the 222 over 0.1 Å.", "doubts": ["Some of these results are doubtful; see the notes after them."], "free_atoms_in_r²SCAN": {"Nb": {"spin": 5, "highest_filled_level_eV": -3.62}, "Rh": {"spin": 3, "highest_filled_level_eV": -4.94, "spin_in_other_methods": {"LDA": 1, "MP2": 1}}}, "energies_eV": [{"distance_Å": 0.3, "r²SCAN": 10901.3, "LDA": 10873.6, "PBE0": 10894.4, "ωB97M-V": 10900.2, "Hartree–Fock": 10914.6, "ZBL": 11210.5, "Kr–C": 10663.5, "Molière": 11330.7}, {"distance_Å": 0.35, "r²SCAN": 7455.4, "LDA": 7432.3, "PBE0": 7450.3, "ωB97M-V": 7455.0, "Hartree–Fock": 7469.7, "ZBL": 7505.2, "Kr–C": 7129.7, "Molière": 7926.6}, {"distance_Å": 0.4, "r²SCAN": 5230.3, "LDA": 5211.1, "PBE0": 5226.3, "ωB97M-V": 5229.6, "Hartree–Fock": 5242.7, "ZBL": 5200.8, "Kr–C": 4922.4, "Molière": 5718.1}, {"distance_Å": 0.45, "r²SCAN": 3675.5, "LDA": 3660.2, "PBE0": 3672.5, "ωB97M-V": 3674.6, "Hartree–Fock": 3685.6, "MP2": 3678.2, "CCSD(T)": 3679.5, "ZBL": 3704.7, "Kr–C": 3487.6, "Molière": 4216.2}, {"distance_Å": 0.5, "r²SCAN": 2665.8, "LDA": 2653.5, "PBE0": 2663.5, "ωB97M-V": 2665.2, "Hartree–Fock": 2672.8, "MP2": 2666.7, "CCSD(T)": 2667.7, "ZBL": 2698.8, "Kr–C": 2524.7, "Molière": 3159.1}, {"distance_Å": 0.6, "r²SCAN": 1512.4, "LDA": 1503.5, "PBE0": 1511.1, "ωB97M-V": 1512.3, "Hartree–Fock": 1518.5, "MP2": 1513.4, "CCSD(T)": 1514.5, "ZBL": 1509.1, "Kr–C": 1393.1, "Molière": 1834.9}, {"distance_Å": 0.7, "r²SCAN": 898.2, "LDA": 890.8, "PBE0": 897.0, "ωB97M-V": 897.9, "Hartree–Fock": 903.5, "MP2": 898.8, "CCSD(T)": 899.8, "ZBL": 889.4, "Kr–C": 810.4, "Molière": 1099.8}, {"distance_Å": 0.8, "r²SCAN": 528.5, "LDA": 522.4, "PBE0": 527.4, "ωB97M-V": 528.1, "Hartree–Fock": 533.5, "MP2": 527.9, "CCSD(T)": 529.2, "ZBL": 545.0, "Kr–C": 490.1, "Molière": 673.6}, {"distance_Å": 0.9, "r²SCAN": 308.5, "LDA": 303.8, "PBE0": 307.7, "ωB97M-V": 308.1, "Hartree–Fock": 312.7, "MP2": 307.3, "CCSD(T)": 308.6, "ZBL": 344.4, "Kr–C": 304.9, "Molière": 419.3}, {"distance_Å": 1.0, "r²SCAN": 182.2, "LDA": 178.3, "PBE0": 181.7, "ωB97M-V": 181.9, "Hartree–Fock": 186.2, "MP2": 180.4, "CCSD(T)": 181.9, "ZBL": 223.2, "Kr–C": 193.8, "Molière": 264.3}, {"distance_Å": 1.1, "r²SCAN": 108.8, "LDA": 105.3, "PBE0": 108.5, "ωB97M-V": 108.5, "Hartree–Fock": 112.7, "MP2": 106.5, "CCSD(T)": 108.3, "ZBL": 147.9, "Kr–C": 125.2, "Molière": 168.3}, {"distance_Å": 1.2, "r²SCAN": 64.39, "LDA": 61.17, "PBE0": 64.16, "ωB97M-V": 64.2, "Hartree–Fock": 68.84, "MP2": 62.31, "CCSD(T)": 64.02, "ZBL": 99.93, "Kr–C": 81.88, "Molière": 108.1}, {"distance_Å": 1.3, "r²SCAN": 37.0, "LDA": 33.84, "PBE0": 36.89, "ωB97M-V": 36.88, "Hartree–Fock": 41.86, "MP2": 34.58, "CCSD(T)": 36.52, "ZBL": 68.74, "Kr–C": 54.06, "Molière": 69.87}, {"distance_Å": 1.4, "r²SCAN": 20.03, "LDA": 16.89, "PBE0": 20.03, "ωB97M-V": 20.05, "Hartree–Fock": 25.15, "MP2": 17.34, "CCSD(T)": 19.5, "ZBL": 48.06, "Kr–C": 35.97, "Molière": 45.44}, {"distance_Å": 1.5, "r²SCAN": 9.587, "LDA": 6.476, "PBE0": 9.57, "ωB97M-V": 9.694, "Hartree–Fock": 14.81, "MP2": 6.759, "CCSD(T)": 9.065, "ZBL": 34.1, "Kr–C": 24.09, "Molière": 29.71}, {"distance_Å": 1.6, "r²SCAN": 3.254, "LDA": 0.21, "PBE0": 3.287, "ωB97M-V": 3.392, "Hartree–Fock": 8.693, "MP2": 0.365, "CCSD(T)": 2.754, "ZBL": 24.53, "Kr–C": 16.21, "Molière": 19.51}, {"distance_Å": 1.8, "r²SCAN": -2.557, "LDA": -5.458, "PBE0": -2.376, "ωB97M-V": -2.3, "Hartree–Fock": 3.304, "MP2": -5.49, "CCSD(T)": -3.139, "ZBL": 13.15, "Kr–C": 7.437, "Molière": 8.508}, {"distance_Å": 2.0, "r²SCAN": -4.02, "LDA": -6.772, "PBE0": -3.737, "ωB97M-V": -3.677, "Hartree–Fock": 1.827, "MP2": -6.307, "CCSD(T)": -4.532, "ZBL": 7.332, "Kr–C": 3.458, "Molière": 3.757}], "closest_approach": {"about": "The turning point of a head-on collision with that energy in the centre-of-mass frame, by interpolating each method's energies.", "values": [{"energy_eV": 1, "distance_Å": {"r²SCAN": 1.653, "LDA": 1.583, "PBE0": 1.655, "ωB97M-V": 1.658, "MP2": 1.587, "CCSD(T)": 1.64, "ZBL": 2.759, "Kr–C": 2.33, "Molière": 2.329}, "formulas'_errors_in_%_of_r²SCAN's_distance": {"ZBL": 66.8, "Kr–C": 40.9, "Molière": 40.9}, "of_the_methods_but_Hartree–Fock": {"spread_in_%_of_r²SCAN's_distance": 4.5, "against_ZBL": "all stop the atoms closer together"}}, {"energy_eV": 3, "distance_Å": {"r²SCAN": 1.606, "LDA": 1.548, "PBE0": 1.606, "ωB97M-V": 1.609, "Hartree–Fock": 1.827, "MP2": 1.552, "CCSD(T)": 1.595, "ZBL": 2.327, "Kr–C": 2.037, "Molière": 2.055}, "formulas'_errors_in_%_of_r²SCAN's_distance": {"ZBL": 45.0, "Kr–C": 26.9, "Molière": 28.0}, "of_the_methods_but_Hartree–Fock": {"spread_in_%_of_r²SCAN's_distance": 3.8, "against_ZBL": "all stop the atoms closer together"}}, {"energy_eV": 10, "distance_Å": {"r²SCAN": 1.495, "LDA": 1.46, "PBE0": 1.495, "ωB97M-V": 1.496, "Hartree–Fock": 1.573, "MP2": 1.464, "CCSD(T)": 1.489, "ZBL": 1.892, "Kr–C": 1.724, "Molière": 1.761}, "formulas'_errors_in_%_of_r²SCAN's_distance": {"ZBL": 26.6, "Kr–C": 15.3, "Molière": 17.8}, "of_the_methods_but_Hartree–Fock": {"spread_in_%_of_r²SCAN's_distance": 2.4, "against_ZBL": "all stop the atoms closer together"}}, {"energy_eV": 30, "distance_Å": {"r²SCAN": 1.336, "LDA": 1.319, "PBE0": 1.335, "ωB97M-V": 1.335, "Hartree–Fock": 1.366, "MP2": 1.322, "CCSD(T)": 1.333, "ZBL": 1.538, "Kr–C": 1.445, "Molière": 1.498}, "formulas'_errors_in_%_of_r²SCAN's_distance": {"ZBL": 15.2, "Kr–C": 8.2, "Molière": 12.1}, "of_the_methods_but_Hartree–Fock": {"spread_in_%_of_r²SCAN's_distance": 1.3, "against_ZBL": "all stop the atoms closer together"}}, {"energy_eV": 100, "distance_Å": {"r²SCAN": 1.116, "LDA": 1.11, "PBE0": 1.116, "ωB97M-V": 1.116, "Hartree–Fock": 1.124, "MP2": 1.112, "CCSD(T)": 1.115, "ZBL": 1.2, "Kr–C": 1.153, "Molière": 1.218}, "formulas'_errors_in_%_of_r²SCAN's_distance": {"ZBL": 7.5, "Kr–C": 3.3, "Molière": 9.1}, "of_the_methods_but_Hartree–Fock": {"spread_in_%_of_r²SCAN's_distance": 0.6, "against_ZBL": "all stop the atoms closer together"}}, {"energy_eV": 300, "distance_Å": {"r²SCAN": 0.905, "LDA": 0.902, "PBE0": 0.905, "ωB97M-V": 0.905, "Hartree–Fock": 0.908, "MP2": 0.904, "CCSD(T)": 0.905, "ZBL": 0.931, "Kr–C": 0.904, "Molière": 0.972}, "formulas'_errors_in_%_of_r²SCAN's_distance": {"ZBL": 2.9, "Kr–C": -0.2, "Molière": 7.4}, "of_the_methods_but_Hartree–Fock": {"spread_in_%_of_r²SCAN's_distance": 0.3, "against_ZBL": "all stop the atoms closer together"}}, {"energy_eV": 1000, "distance_Å": {"r²SCAN": 0.679, "LDA": 0.678, "PBE0": 0.679, "ωB97M-V": 0.679, "Hartree–Fock": 0.68, "MP2": 0.679, "CCSD(T)": 0.68, "ZBL": 0.677, "Kr–C": 0.66, "Molière": 0.719}, "formulas'_errors_in_%_of_r²SCAN's_distance": {"ZBL": -0.3, "Kr–C": -2.8, "Molière": 5.9}, "of_the_methods_but_Hartree–Fock": {"spread_in_%_of_r²SCAN's_distance": 0.3, "against_ZBL": "all stop the atoms farther apart"}}, {"energy_eV": 3000, "distance_Å": {"r²SCAN": 0.4811, "LDA": 0.4804, "PBE0": 0.481, "ωB97M-V": 0.4811, "Hartree–Fock": 0.4815, "MP2": 0.4812, "CCSD(T)": 0.4812, "ZBL": 0.4829, "Kr–C": 0.4729, "Molière": 0.509}, "formulas'_errors_in_%_of_r²SCAN's_distance": {"ZBL": 0.4, "Kr–C": -1.7, "Molière": 5.8}, "of_the_methods_but_Hartree–Fock": {"spread_in_%_of_r²SCAN's_distance": 0.2, "against_ZBL": "all stop the atoms closer together"}}]}, "momentum_transfer_cross_section": {"about": "The classical scattering integral of 1 − cos θ over the impact area, at that energy in the centre-of-mass frame, by our own quadrature. A calculated curve counts only where it's positive, so the pair's attraction is left out. The nuclear stopping is the energy that the moving atom loses to one at rest, integrated over the impact area, and so is that area times half its loss in a head-on collision. It's for the elements' mean masses, and leaves out electronic stopping.", "values": [{"energy_eV": 100, "area_Å²": {"r²SCAN": 4.43, "LDA": 4.37, "PBE0": 4.43, "ωB97M-V": 4.43, "MP2": 4.4, "CCSD(T)": 4.42, "ZBL": 5.25, "Kr–C": 4.79, "Molière": 5.27}, "formulas'_errors_in_%_of_r²SCAN's_area": {"ZBL": 18.4, "Kr–C": 8.1, "Molière": 19.0}, "nuclear_stopping": {"Nb on Rh": {"energy_in_the_laboratory_eV": 190, "eV_Å²": {"r²SCAN": 420.0, "ZBL": 498.0}}, "Rh on Nb": {"energy_in_the_laboratory_eV": 211, "eV_Å²": {"r²SCAN": 466.0, "ZBL": 551.0}}}}, {"energy_eV": 300, "area_Å²": {"r²SCAN": 2.99, "LDA": 2.97, "PBE0": 2.98, "ωB97M-V": 2.98, "MP2": 2.98, "CCSD(T)": 2.99, "ZBL": 3.23, "Kr–C": 3.03, "Molière": 3.46}, "formulas'_errors_in_%_of_r²SCAN's_area": {"ZBL": 8.1, "Kr–C": 1.5, "Molière": 15.9}, "nuclear_stopping": {"Nb on Rh": {"energy_in_the_laboratory_eV": 571, "eV_Å²": {"r²SCAN": 850.0, "ZBL": 920.0}}, "Rh on Nb": {"energy_in_the_laboratory_eV": 632, "eV_Å²": {"r²SCAN": 942.0, "ZBL": 1020.0}}}}, {"energy_eV": 1000, "area_Å²": {"r²SCAN": 1.76, "LDA": 1.76, "PBE0": 1.76, "ωB97M-V": 1.76, "MP2": 1.77, "CCSD(T)": 1.77, "ZBL": 1.77, "Kr–C": 1.68, "Molière": 1.98}, "formulas'_errors_in_%_of_r²SCAN's_area": {"ZBL": 0.3, "Kr–C": -4.8, "Molière": 12.4}, "nuclear_stopping": {"Nb on Rh": {"energy_in_the_laboratory_eV": 1903, "eV_Å²": {"r²SCAN": 1670.0, "ZBL": 1680.0}}, "Rh on Nb": {"energy_in_the_laboratory_eV": 2108, "eV_Å²": {"r²SCAN": 1850.0, "ZBL": 1860.0}}}}, {"energy_eV": 3000, "area_Å²": {"r²SCAN": 0.942, "LDA": 0.939, "PBE0": 0.942, "ωB97M-V": 0.942, "MP2": 0.943, "CCSD(T)": 0.943, "ZBL": 0.938, "Kr–C": 0.897, "Molière": 1.06}, "formulas'_errors_in_%_of_r²SCAN's_area": {"ZBL": -0.5, "Kr–C": -4.8, "Molière": 12.3}, "nuclear_stopping": {"Nb on Rh": {"energy_in_the_laboratory_eV": 5708, "eV_Å²": {"r²SCAN": 2680.0, "ZBL": 2670.0}}, "Rh on Nb": {"energy_in_the_laboratory_eV": 6323, "eV_Å²": {"r²SCAN": 2970.0, "ZBL": 2960.0}}}}]}, "electronic_states": {"about": "In r²SCAN. The screening is the energy as a share of the bare nuclei's repulsion. The spin is the excess of electrons with one spin over those with the other, or 2S. Where S² is well over S(S + 1), the determinant mixes several spin states, and its spin needn't be the true ground state's. Other methods' spins are given where their lowest configuration's differs. A dipole is positive if the second atom's end is. The next configuration's energy is over the lowest's, and is given only where one that was run lies within 1 eV. It has to differ in its numbers of σ, π, δ or φ electrons, or of doubly filled orbitals.", "values": [{"distance_Å": 0.3, "screening": 0.123, "electrons": "32 σ, 38 π, 12 δ, 4 φ", "spin": 2, "S²": 2.01, "highest_filled_level_eV": -4.94, "dipole_D": 1.54, "starts_tried": 16}, {"distance_Å": 0.35, "screening": 0.0982, "electrons": "32 σ, 38 π, 12 δ, 4 φ", "spin": 2, "S²": 2.01, "highest_filled_level_eV": -3.68, "dipole_D": 0.9, "next_configuration_eV": 0.14, "starts_tried": 19}, {"distance_Å": 0.4, "screening": 0.0787, "electrons": "34 σ, 36 π, 12 δ, 4 φ", "spin": 2, "S²": 2.18, "highest_filled_level_eV": -2.34, "dipole_D": 0.49, "spin_in_other_methods": {"LDA": 0, "Hartree–Fock": 4}, "next_configuration_eV": 0.1, "starts_tried": 29}, {"distance_Å": 0.45, "screening": 0.0623, "electrons": "36 σ, 36 π, 12 δ, 2 φ", "spin": 0, "S²": 1.0, "highest_filled_level_eV": -3.75, "dipole_D": -1.65, "spin_in_other_methods": {"LDA": 2, "PBE0": 2, "ωB97M-V": 2, "Hartree–Fock": 4, "MP2": 2, "CCSD(T)": 2}, "next_configuration_eV": 0.33, "starts_tried": 31}, {"distance_Å": 0.5, "screening": 0.0502, "electrons": "35 σ, 38 π, 13 δ", "spin": 4, "S²": 6.01, "highest_filled_level_eV": -3.89, "dipole_D": -2.01, "spin_in_other_methods": {"LDA": 2, "ωB97M-V": 2, "MP2": 2, "CCSD(T)": 2}, "next_configuration_eV": 0.08, "starts_tried": 31}, {"distance_Å": 0.6, "screening": 0.0342, "electrons": "35 σ, 38 π, 13 δ", "spin": 4, "S²": 6.01, "highest_filled_level_eV": -3.07, "dipole_D": -3.34, "spin_in_other_methods": {"ωB97M-V": 2, "CCSD(T)": 2}, "next_configuration_eV": 0.32, "starts_tried": 25}, {"distance_Å": 0.7, "screening": 0.0237, "electrons": "36 σ, 38 π, 12 δ", "spin": 2, "S²": 2.57, "highest_filled_level_eV": -4.3, "dipole_D": -2.07, "spin_in_other_methods": {"Hartree–Fock": 4, "MP2": 4}, "next_configuration_eV": 0.1, "starts_tried": 25}, {"distance_Å": 0.8, "screening": 0.0159, "electrons": "36 σ, 38 π, 12 δ", "spin": 2, "S²": 2.03, "highest_filled_level_eV": -4.14, "dipole_D": -3.13, "next_configuration_eV": 0.79, "starts_tried": 18}, {"distance_Å": 0.9, "screening": 0.0104, "electrons": "36 σ, 38 π, 12 δ", "spin": 2, "S²": 2.03, "highest_filled_level_eV": -4.01, "dipole_D": -3.32, "next_configuration_eV": 0.64, "starts_tried": 16}, {"distance_Å": 1.0, "screening": 0.00686, "electrons": "36 σ, 38 π, 12 δ", "spin": 2, "S²": 2.02, "highest_filled_level_eV": -4.03, "dipole_D": -3.36, "next_configuration_eV": 0.41, "starts_tried": 18}, {"distance_Å": 1.1, "screening": 0.0045, "electrons": "36 σ, 38 π, 12 δ", "spin": 2, "S²": 2.06, "highest_filled_level_eV": -4.04, "dipole_D": -3.08, "spin_in_other_methods": {"Hartree–Fock": 4}, "next_configuration_eV": 0.0, "starts_tried": 22}, {"distance_Å": 1.2, "screening": 0.00291, "electrons": "37 σ, 36 π, 13 δ", "spin": 2, "S²": 2.01, "highest_filled_level_eV": -3.45, "dipole_D": -1.09, "next_configuration_eV": 0.05, "starts_tried": 35}, {"distance_Å": 1.3, "screening": 0.00181, "electrons": "37 σ, 36 π, 13 δ", "spin": 2, "S²": 2.01, "highest_filled_level_eV": -3.44, "dipole_D": -1.37, "spin_in_other_methods": {"Hartree–Fock": 0}, "next_configuration_eV": 0.28, "starts_tried": 36}, {"distance_Å": 1.4, "screening": 0.00106, "electrons": "37 σ, 36 π, 13 δ", "spin": 2, "S²": 2.01, "highest_filled_level_eV": -3.34, "dipole_D": -1.66, "next_configuration_eV": 0.09, "starts_tried": 36}, {"distance_Å": 1.5, "screening": 0.000541, "electrons": "36 σ, 36 π, 14 δ", "spin": 2, "S²": 2.02, "highest_filled_level_eV": -3.23, "dipole_D": -1.77, "next_configuration_eV": 0.13, "starts_tried": 32}, {"distance_Å": 1.6, "screening": 0.000196, "electrons": "36 σ, 36 π, 14 δ", "spin": 2, "S²": 2.28, "highest_filled_level_eV": -2.87, "dipole_D": -1.32, "next_configuration_eV": 0.22, "starts_tried": 31}, {"distance_Å": 1.8, "screening": -0.000173, "electrons": "36 σ, 36 π, 14 δ", "spin": 2, "S²": 2.23, "highest_filled_level_eV": -3.21, "dipole_D": -1.42, "next_configuration_eV": 0.4, "starts_tried": 32}, {"distance_Å": 2.0, "screening": -0.000303, "electrons": "36 σ, 36 π, 14 δ", "spin": 2, "S²": 2.29, "highest_filled_level_eV": -3.5, "dipole_D": -1.46, "spin_in_other_methods": {"MP2": 0}, "next_configuration_eV": 0.5, "starts_tried": 33}]}, "convergence_with_the_basis": [{"distance_Å": 0.5, "r²SCAN_eV": {"double_zeta": 2683.6, "triple_zeta": 2665.8, "quadruple_zeta": 2659.8}, "triple_over_quadruple_in_%": 0.2}, {"distance_Å": 0.9, "r²SCAN_eV": {"double_zeta": 310.8, "triple_zeta": 308.5, "quadruple_zeta": 307.1}, "triple_over_quadruple_in_%": 0.5}, {"distance_Å": 1.3, "r²SCAN_eV": {"double_zeta": 37.76, "triple_zeta": 37.0, "quadruple_zeta": 36.69}, "triple_over_quadruple_in_%": 0.9}, {"distance_Å": 1.6, "r²SCAN_eV": {"double_zeta": 3.538, "triple_zeta": 3.254, "quadruple_zeta": 3.181}, "triple_over_quadruple_in_%": 2.3}], "against_VASP": {"about": "How close VASP's PAW files can come. These are other runs than those above: r²SCAN without spin and with Fermi smearing of 0.3 eV, for the pair and its atoms, so that both codes treat spin and occupations alike. The values are free energies. VASP had its PBE-made files, a cubic box of 11 Å and the stated cutoff. Its error is against PySCF with all electrons, and includes those of its frozen cores, its overlapping spheres, its cutoff and its box, and that of PySCF's basis. The box's reached 3.5% in tests with Cs, at 3 eV. VASP's error is given as a percentage only where the all-electron repulsion is over 3 eV. A null is a run that didn't converge or finish, as VASP's may not where its spheres overlap far.", "values": [{"distance_Å": 1.0, "all_electrons_eV": 179.8, "VASP_eV": {"Nb_pv and Rh at 400 eV": 106.6, "Nb_sv and Rh_pv at 400 eV": 168.4, "Nb_sv_GW and Rh_sv_GW at 900 eV": 193.4}, "error_in_%": {"Nb_pv and Rh at 400 eV": -40.7, "Nb_sv and Rh_pv at 400 eV": -6.3, "Nb_sv_GW and Rh_sv_GW at 900 eV": 7.6}}, {"distance_Å": 1.1, "all_electrons_eV": 106.0, "VASP_eV": {"Nb_pv and Rh at 400 eV": 66.35, "Nb_sv and Rh_pv at 400 eV": 104.7, "Nb_sv_GW and Rh_sv_GW at 900 eV": 112.9}, "error_in_%": {"Nb_pv and Rh at 400 eV": -37.4, "Nb_sv and Rh_pv at 400 eV": -1.3, "Nb_sv_GW and Rh_sv_GW at 900 eV": 6.5}}, {"distance_Å": 1.2, "all_electrons_eV": 61.69, "VASP_eV": {"Nb_pv and Rh at 400 eV": 41.47, "Nb_sv and Rh_pv at 400 eV": 62.08, "Nb_sv_GW and Rh_sv_GW at 900 eV": 64.91}, "error_in_%": {"Nb_pv and Rh at 400 eV": -32.8, "Nb_sv and Rh_pv at 400 eV": 0.6, "Nb_sv_GW and Rh_sv_GW at 900 eV": 5.2}}, {"distance_Å": 1.3, "all_electrons_eV": 34.43, "VASP_eV": {"Nb_pv and Rh at 400 eV": 25.62, "Nb_sv and Rh_pv at 400 eV": 34.66, "Nb_sv_GW and Rh_sv_GW at 900 eV": 35.93}, "error_in_%": {"Nb_pv and Rh at 400 eV": -25.6, "Nb_sv and Rh_pv at 400 eV": 0.7, "Nb_sv_GW and Rh_sv_GW at 900 eV": 4.3}}, {"distance_Å": 1.4, "all_electrons_eV": 17.54, "VASP_eV": {"Nb_pv and Rh at 400 eV": 14.53, "Nb_sv and Rh_pv at 400 eV": 17.67, "Nb_sv_GW and Rh_sv_GW at 900 eV": 18.14}, "error_in_%": {"Nb_pv and Rh at 400 eV": -17.2, "Nb_sv and Rh_pv at 400 eV": 0.7, "Nb_sv_GW and Rh_sv_GW at 900 eV": 3.4}}, {"distance_Å": 1.5, "all_electrons_eV": 7.164, "VASP_eV": {"Nb_pv and Rh at 400 eV": 6.695, "Nb_sv and Rh_pv at 400 eV": 7.392, "Nb_sv_GW and Rh_sv_GW at 900 eV": 7.345}, "error_in_%": {"Nb_pv and Rh at 400 eV": -6.6, "Nb_sv and Rh_pv at 400 eV": 3.2, "Nb_sv_GW and Rh_sv_GW at 900 eV": 2.5}}, {"distance_Å": 1.6, "all_electrons_eV": 0.92, "VASP_eV": {"Nb_pv and Rh at 400 eV": 1.438, "Nb_sv and Rh_pv at 400 eV": 1.266, "Nb_sv_GW and Rh_sv_GW at 900 eV": 0.95}}, {"distance_Å": 1.8, "all_electrons_eV": -4.708, "VASP_eV": {"Nb_pv and Rh at 400 eV": -4.078, "Nb_sv and Rh_pv at 400 eV": -4.404, "Nb_sv_GW and Rh_sv_GW at 900 eV": -4.713}}, {"distance_Å": 2.0, "all_electrons_eV": -6.046, "VASP_eV": {"Nb_pv and Rh at 400 eV": -5.781, "Nb_sv and Rh_pv at 400 eV": -5.934, "Nb_sv_GW and Rh_sv_GW at 900 eV": -6.044}}, {"distance_Å": 2.2, "all_electrons_eV": -5.768, "VASP_eV": {"Nb_pv and Rh at 400 eV": -5.687, "Nb_sv and Rh_pv at 400 eV": -5.746, "Nb_sv_GW and Rh_sv_GW at 900 eV": -5.763}}]}, "notes_on_the_results": {"doubts": ["At 1.6, 1.8, 2 Å a coupled-cluster amplitude is over 0.25, so one determinant describes the pair poorly, and MP2 and CCSD(T) are less sure there.", "At 1.4, 1.5, 1.6, 1.8, 2 Å MP2 is over 1.5 eV and over 10% from CCSD(T), so its second order isn't enough there."]}, "run_times": ["a free atom's levels in PySCF, in r²SCAN and then Hartree–Fock, to choose its frozen core, 2 runs (1 atoms): 13 to 23 s each on 16 vCPUs (AMD EPYC).", "all-electron runs of a free atom in PySCF: a search of its configurations in r²SCAN, and then LDA, PBE0, ωB97M-V, Hartree–Fock, MP2 and CCSD(T), 2 runs (1 atoms): 159 to 170 s each on 16 vCPUs (AMD EPYC, Intel Xeon).", "all-electron runs of the pair at each distance in PySCF: a search of its configurations in r²SCAN, and then LDA, PBE0, ωB97M-V, Hartree–Fock, MP2 and CCSD(T) (2 atoms): 16,058 s on 32 vCPUs (AMD EPYC).", "a search of the pair's configurations, in all-electron Hartree–Fock in PySCF (2 atoms): 3,986 s on 16 vCPUs (AMD EPYC).", "all-electron runs of a free atom in PySCF, from each high-spin filling of its s and d orbitals: r²SCAN, LDA, PBE0, ωB97M-V, Hartree–Fock, MP2 and CCSD(T), 2 runs (1 atoms): 159 to 182 s each on 16 vCPUs (AMD EPYC).", "all-electron r²SCAN single points without spin in PySCF, of the pair and its atoms (2 atoms): 322 s on 16 vCPUs (AMD EPYC)."]}